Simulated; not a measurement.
{"formula": "YGaO3", "space_group": "P6_3cm", "property": "band gap under pressure", "method": {"name": "r²SCAN, from cells of slightly less and more volume with the shape and atoms relaxed, at 0 K", "program": "dft", "known_error": "In our tests of r²SCAN on nine mostly stiff crystals without moments, the gap's dE/d ln V was on average 1.0 eV from the measured one and its dE/dP 7 meV per GPa, though a soft crystal's error per GPa can be many times that."}, "notes": ["The remaining notes are on the crystal's structure and ground state.", "A real form can lie above another if it is made at high pressure or temperature. DFT can also misrank two forms, as r²SCAN puts rutile above anatase, and hcp Co above bcc.", "The gap in r²SCAN is typically 20 to 30% too narrow, by our tests."], "caution": "The crystal's structure or ground state is in some doubt; see the notes after the results.", "values": {"gap_slope_with_pressure_meV_per_GPa": 34.6, "gap_slope_with_log_volume_eV": -5.89, "least_direct_gap_slope_with_log_volume_eV": -6.17, "hydrostatic_bulk_modulus_GPa": 171}, "structure": {"cell": {"a": 6.052, "c": 11.623}, "sites": [["Y", "2a", 0, 0, 0], ["Y", "4b", "1/3", "2/3", 0.0408], ["Ga", "6c", 0.3343, 0, 0.2743], ["O", "2a", 0, 0, 0.2957], ["O", "4b", "1/3", "2/3", 0.2566], ["O", "6c", 0.3071, 0, 0.1124], ["O", "6c", 0.3591, 0, 0.4353]], "relaxed_in": "r²SCAN", "starting_structure": "a calculated one from the Materials Project"}, "ground_state": {"method": "r²SCAN", "program": "dft", "energy_above_hull_meV_per_atom": 38, "band_gap_eV": 3.68, "magnetic_order": "none"}, "notes_on_the_results": {"notes": ["With 2% less and more volume (steps of 0.02 in ln V), and the shape and atoms relaxed, the pressure changes by +3.55 and −3.27 GPa, which is a bulk modulus of 171 GPa. Each 1% of volume changes a by 0.43% and c by 0.14%.", "The r²SCAN gap changes by +115 meV when squeezed and by −121 meV when stretched, so dE/d ln V is −5.89 eV and dE/dP is 34.6 meV per GPa.", "The least direct gap changes by +126 meV when squeezed and by −121 meV when stretched, so its dE/d ln V is −6.17 eV and its dE/dP is 36.2 meV per GPa.", "The remaining notes are on the crystal's structure and ground state.", "Another structure of this formula, one built by analogy in space group Pnma, lies 7 meV per atom below the crystal."]}, "run_times": {"this_property": ["r²SCAN relaxation in a fixed cell, 5 runs (30 atoms, 144 k-points): from 18 s (2 steps) to 1.8 min (5 steps) on 16 vCPUs, summing to 5.7 min.", "r²SCAN single point with band energies, 3 runs (30 atoms, 32 k-points, bands at 34 k-points): 27 to 30 s each on 16 vCPUs (AMD EPYC), summing to 86 s.", "Together these used 1.9 vCPU-hours."]}}